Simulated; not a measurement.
{"material": "amorphous Ge₄₅Ga₁₆Se₃₉", "family": "infrared chalcogenide glasses", "design": {"base": "Ge", "second": "Se", "second_percent": 39, "third": "Ga", "third_percent": 16, "fourth": null, "fourth_percent": 0}, "nominal_atomic_percent": {"Ga": 16.0, "Ge": 45.0, "Se": 39.0}, "method": "One cell of this glass, which learned potentials quenched from the melt and DFT then relaxed. One cell's values scatter about the glass's. The melts were cooled under a load, which was chosen to bring six trial glasses near their measured densities. So fast a quench leaves more disorder than a real glass has, and the composition may really crystallise or unmix. The cells were relaxed in r²SCAN+rVV10 at one k-point, without spin, first by VASP and then more tightly by our DFT code, which moved this cell's atoms by up to 0.43 Å. The density, the neighbours, the spectrum and HSE06's levels are our DFT code's, of the cells as it left them. The moduli, the formation energy and any dielectric constant are VASP's, of the cells as VASP had left them. A cell counts as relaxed if no force is over 0.15 eV/Å. A learned potential proposes how the ions follow a strain or a field, and directions in which it slides are pinned. That can leave one cell's modulus a fifth too high. The moduli are Voigt's averages, an upper bound. Neighbours are counted within 0.4 Å of the sum of their covalent radii but not across four-membered rings, and their means are over the atoms. The mean bond length averages each kind of bond's median. The formation energy is from the elements' crystals and molecules, whose runs had their own cutoff and k-meshes, with no correction. The electrons' responses are plain r²SCAN's. The spectrum is our DFT code's, of independent electrons on a 2×2×2 mesh, with the empty bands raised by HSE06's shift. Tauc's line is fitted where α is 100,000 to 400,000 per cm. The index is at 1550 nm, from that spectrum alone. The index leaves out the defects' absorption, below the Tauc gap or under 0.25 eV in r²SCAN. From that cut up to the foot of the range of Tauc's fit, or to 0.2 eV above the cut if that is higher, ε₂ is capped by a curve of Tauc's form, (1 − cut/E)², which is scaled to meet the spectrum there, so that ε₂ falls to zero with no step. That shape is a choice. The cut, and the share of ε₂ that the cap keeps, are the whole glass's. A nearly gapless cell's index can be a fifth from the others'. In plain r²SCAN this cell's gap is 0.67 eV at Γ, but 0.28 eV on the spectrum's mesh, so a gap at Γ overstates its band gap.", "check_against_measurements": {"summary": "Against measurements on chalcogenide films and glasses, this method's mean error, and its root-mean-square error in a change, were: density 3% low and 4% (32 cases, and 1 with no value); Young's modulus 14% low and 20% (32 cases); index 7% high and 11% (18 cases); dielectric constant κ 4% high and 24% (8 cases, and 2 with no value); Tauc gap 22% low and 29% (27 cases). Over amorphous materials of all sorts, they were 1% high and 2% for 50 bond lengths, and 1% high and 13% for 53 coordination numbers. Between like materials the Tauc gap did no better than predicting no change. There were too few cases to judge dielectric constant κ. No formation energy or thermal conductivity was compared. The check didn't have the cap on the spectrum, or our DFT code's relaxation, spectra and levels, so the errors with those are untested.", "properties": {"density": {"bar": "met", "least_change_taken_as_resolved": "10%"}, "Young's modulus": {"bar": "missed, with an error in a change of 20%, against a bar of 13% and 44% for predicting no change", "least_change_taken_as_resolved": "22%"}, "refractive index": {"bar": "missed, with an error in a change of 11%, against a bar of 3.5% and 22% for predicting no change", "least_change_taken_as_resolved": "13%"}, "mean bond length": {"bar": "missed, with an error in a change of 2.7% among films, against a bar of 2% and 22% for predicting no change", "least_change_taken_as_resolved": "4%"}, "mean coordination number": {"bar": "missed, with an error in a change of 13% (15% among films), against a bar of 10% and 69% for predicting no change", "least_change_taken_as_resolved": "17%"}}, "failed": {"Tauc gap, between like materials": "an error in a change of 29%, against a bar of 9% and 24% for predicting no change"}}, "atoms_in_the_cell": {"Ga": 16, "Ge": 45, "Se": 39}, "density_g_per_cm3": 5.006, "youngs_modulus_gpa": null, "mean_coordination": 3.42, "mean_bond_length_angstrom": 2.471, "formation_energy_ev_per_atom": -0.184, "refractive_index": 3.704, "tauc_gap_ev": 0.7, "bulk_modulus_gpa": null, "shear_modulus_gpa": null, "hse06_gap_between_levels_at_gamma_ev": 0.914, "failures": ["It gave no response to a field. As VASP had left it, its gap in r²SCAN is under 0.25 eV, which is too narrow for a finite field."], "structure_from_the_learned_potential": {"cubic_cell_side_angstrom": 13.596, "positions_angstrom": {"Ga": [[11.564, 1.353, 1.928], [9.785, 7.425, 6.566], [12.775, 13.289, 10.309], [12.814, 7.556, 3.829], [8.852, 2.908, 6.67], [12.328, 2.104, 7.304], [6.001, 7.32, 11.436], [0.858, 2.504, 13.476], [11.722, 10.604, 3.555], [9.863, 13.205, 13.064], [2.513, 3.016, 8.492], [6.104, 5.091, 8.29], [1.46, 10.289, 5.067], [8.151, 3.233, 2.695], [0.341, 6.65, 7.397], [5.432, 2.675, 5.595]], "Ge": [[0.258, 9.61, 8.518], [0.607, 0.226, 12.246], [7.353, 10.564, 6.74], [2.16, 8.15, 11.62], [8.485, 12.421, 7.96], [5.093, 0.427, 2.811], [13.09, 9.331, 1.961], [11.519, 6.134, 7.723], [12.406, 8.462, 13.382], [1.838, 8.819, 1.729], [7.105, 11.283, 4.393], [7.42, 0.92, 2.361], [10.63, 11.149, 8.271], [5.354, 7.853, 0.102], [9.999, 8.759, 2.928], [3.502, 7.502, 9.591], [10.481, 7.407, 0.862], [3.309, 4.837, 2.563], [8.994, 8.599, 12.921], [1.494, 13.074, 6.989], [9.138, 0.512, 6.249], [2.939, 6.557, 4.708], [2.417, 12.28, 11.4], [10.764, 12.784, 2.984], [3.946, 11.517, 13.213], [5.413, 6.263, 1.968], [5.766, 8.618, 7.289], [12.692, 4.039, 10.5], [7.6, 9.323, 2.985], [0.441, 6.69, 12.751], [10.632, 4.905, 0.37], [8.595, 13.192, 4.026], [4.036, 1.558, 12.613], [7.548, 0.158, 0.014], [3.597, 13.554, 0.922], [10.909, 9.748, 11.778], [12.943, 4.393, 12.936], [3.381, 9.159, 13.506], [1.343, 13.292, 1.952], [2.686, 7.505, 7.158], [7.064, 9.481, 0.58], [6.144, 1.396, 8.972], [3.842, 1.55, 10.034], [13.041, 12.008, 8.194], [8.411, 4.464, 12.626]], "Se": [[11.05, 5.65, 9.986], [1.104, 1.996, 6.739], [5.321, 9.132, 9.82], [7.703, 3.369, 8.876], [7.563, 5.184, 1.336], [7.417, 4.007, 4.993], [3.038, 3.596, 13.3], [10.859, 9.029, 9.471], [1.037, 10.18, 10.891], [1.349, 12.591, 4.349], [3.284, 12.935, 9.232], [0.552, 5.8, 4.957], [0.38, 1.921, 2.265], [3.028, 8.943, 3.807], [9.669, 9.872, 6.242], [4.854, 11.973, 4.022], [1.517, 6.431, 1.384], [11.122, 1.585, 13.171], [11.102, 4.026, 6.417], [4.79, 5.489, 10.328], [10.39, 6.775, 4.29], [6.411, 1.985, 12.534], [7.566, 13.36, 9.941], [5.814, 0.629, 6.736], [1.084, 4.861, 9.283], [3.89, 2.213, 3.864], [8.331, 6.799, 11.411], [9.911, 11.469, 1.106], [10.633, 12.101, 11.086], [13.591, 12.187, 0.336], [6.39, 11.522, 12.934], [10.611, 3.614, 2.583], [12.842, 9.483, 5.528], [11.538, 0.293, 5.988], [6.28, 7.504, 3.859], [4.197, 4.303, 6.971], [7.561, 6.958, 7.72], [11.715, 1.924, 9.634], [2.552, 9.984, 7.263]]}}, "structure_relaxed_by_dft": {"cubic_cell_side_angstrom": 13.528, "positions_angstrom": {"Ga": [[11.67, 1.296, 1.912], [9.647, 7.365, 6.519], [12.704, 13.168, 10.279], [12.71, 7.508, 3.854], [8.798, 2.964, 6.619], [12.25, 2.069, 7.227], [5.958, 7.222, 11.377], [0.943, 2.404, 13.457], [11.577, 10.536, 3.584], [9.558, 13.39, 13.028], [2.495, 2.98, 8.412], [6.041, 5.079, 8.255], [1.39, 10.231, 5.186], [8.252, 3.27, 2.746], [0.297, 6.603, 7.361], [5.436, 2.744, 5.492]], "Ge": [[0.118, 9.514, 8.591], [0.699, 0.194, 12.141], [7.154, 10.562, 6.655], [2.134, 8.131, 11.614], [8.333, 12.413, 7.882], [5.189, 0.533, 2.588], [13.078, 9.371, 2.027], [11.394, 6.134, 7.721], [12.375, 8.534, 13.369], [1.82, 8.693, 1.802], [7.007, 11.299, 4.278], [7.541, 1.019, 2.157], [10.446, 11.137, 8.317], [5.242, 7.602, 0.121], [9.897, 8.723, 2.903], [3.409, 7.408, 9.574], [10.533, 7.34, 0.899], [3.328, 4.558, 2.448], [8.966, 8.413, 12.917], [1.376, 12.884, 7.139], [9.018, 0.58, 6.177], [2.931, 6.419, 4.779], [2.549, 12.168, 11.383], [10.722, 12.715, 2.916], [4.115, 11.396, 13.154], [5.457, 5.998, 1.952], [5.614, 8.539, 7.246], [12.617, 3.928, 10.44], [7.488, 9.302, 2.883], [0.375, 6.704, 12.672], [10.738, 4.836, 0.431], [8.543, 13.196, 3.925], [4.307, 1.761, 12.493], [7.164, 0.296, 13.268], [3.68, 0.062, 0.703], [10.779, 9.774, 11.843], [12.987, 4.329, 12.861], [3.367, 9.102, 13.523], [1.533, 13.005, 1.941], [2.645, 7.521, 7.158], [6.962, 9.245, 0.491], [6.151, 1.512, 8.899], [3.884, 1.645, 9.997], [12.848, 11.894, 8.176], [8.509, 4.405, 12.612]], "Se": [[10.97, 5.554, 9.986], [1.103, 1.888, 6.732], [5.223, 9.032, 9.789], [7.718, 3.441, 8.82], [7.739, 5.255, 1.358], [7.4, 4.122, 4.972], [3.082, 3.662, 13.384], [10.745, 9.04, 9.526], [1.031, 10.145, 10.86], [1.311, 12.524, 4.679], [3.602, 12.873, 9.344], [0.524, 5.712, 4.944], [0.541, 1.796, 2.277], [2.957, 8.844, 3.919], [9.451, 9.777, 6.246], [4.796, 12.011, 3.783], [1.397, 6.348, 1.361], [11.296, 1.512, 13.081], [11.043, 4.038, 6.378], [4.709, 5.393, 10.292], [10.246, 6.702, 4.245], [6.553, 2.571, 12.289], [7.539, 13.394, 9.894], [5.781, 0.7, 6.659], [1.036, 4.794, 9.217], [3.886, 2.273, 3.755], [8.291, 6.734, 11.302], [9.771, 11.491, 1.037], [10.514, 12.093, 11.105], [0.043, 12.088, 0.252], [6.399, 11.001, 12.511], [10.742, 3.584, 2.642], [12.677, 9.409, 5.567], [11.405, 0.353, 5.847], [6.2, 7.438, 3.787], [4.163, 4.311, 6.904], [7.451, 6.962, 7.701], [11.588, 1.867, 9.554], [2.445, 9.967, 7.383]]}}, "structure_as_vasp_had_left_it": {"cubic_cell_side_angstrom": 13.565, "positions_angstrom": {"Ga": [[11.599, 1.343, 1.913], [9.713, 7.356, 6.559], [12.727, 13.262, 10.21], [12.75, 7.527, 3.903], [8.86, 2.999, 6.599], [12.308, 2.128, 7.21], [6.03, 7.256, 11.396], [0.874, 2.4, 13.495], [11.654, 10.579, 3.56], [9.81, 13.284, 12.966], [2.517, 2.974, 8.471], [6.08, 5.054, 8.328], [1.412, 10.264, 5.225], [8.149, 3.24, 2.671], [0.438, 6.706, 7.43], [5.419, 2.693, 5.537]], "Ge": [[0.163, 9.519, 8.584], [0.644, 0.225, 12.12], [7.168, 10.581, 6.702], [2.118, 8.126, 11.696], [8.419, 12.43, 7.868], [5.033, 0.461, 2.679], [13.118, 9.322, 2.055], [11.523, 6.211, 7.757], [12.405, 8.43, 13.475], [1.857, 8.745, 1.86], [7.014, 11.302, 4.322], [7.386, 0.941, 2.276], [10.54, 11.114, 8.185], [5.337, 7.783, 0.074], [9.942, 8.764, 2.915], [3.434, 7.397, 9.677], [10.425, 7.391, 0.859], [3.325, 4.737, 2.462], [9.033, 8.606, 12.837], [1.461, 12.954, 7.128], [9.072, 0.598, 6.181], [2.945, 6.405, 4.729], [2.479, 12.199, 11.396], [10.733, 12.755, 2.915], [3.942, 11.48, 13.268], [5.421, 6.179, 1.909], [5.615, 8.56, 7.345], [12.693, 3.982, 10.476], [7.542, 9.352, 2.898], [0.409, 6.657, 12.823], [10.628, 4.857, 0.341], [8.553, 13.189, 3.963], [4.147, 1.629, 12.544], [7.492, 0.206, 13.468], [3.458, 0.049, 0.831], [11.0, 9.872, 11.832], [12.97, 4.333, 12.917], [3.361, 9.137, 0.013], [1.289, 12.989, 1.957], [2.881, 7.575, 7.154], [7.06, 9.44, 0.482], [6.209, 1.481, 8.92], [3.926, 1.581, 10.016], [12.953, 11.921, 8.13], [8.404, 4.423, 12.511]], "Se": [[11.041, 5.601, 10.011], [1.128, 1.939, 6.747], [5.25, 9.082, 9.878], [7.781, 3.424, 8.832], [7.615, 5.188, 1.27], [7.378, 4.064, 4.933], [3.036, 3.6, 13.364], [10.903, 9.081, 9.484], [1.004, 10.126, 10.887], [1.351, 12.563, 4.662], [3.676, 12.821, 9.413], [0.544, 5.771, 5.004], [0.434, 1.787, 2.289], [2.997, 8.868, 3.967], [9.448, 9.767, 6.215], [4.775, 11.963, 3.877], [1.456, 6.372, 1.494], [11.227, 1.601, 13.11], [11.112, 4.099, 6.373], [4.801, 5.377, 10.398], [10.3, 6.736, 4.241], [6.505, 2.157, 12.399], [7.596, 13.379, 9.879], [5.823, 0.654, 6.692], [1.105, 4.824, 9.287], [3.859, 2.234, 3.818], [8.361, 6.819, 11.31], [9.861, 11.479, 1.008], [10.554, 12.205, 10.961], [13.48, 12.13, 0.139], [6.332, 11.401, 12.743], [10.615, 3.597, 2.592], [12.714, 9.465, 5.582], [11.471, 0.354, 5.873], [6.28, 7.484, 3.78], [4.196, 4.289, 6.977], [7.435, 6.931, 7.633], [11.647, 1.942, 9.545], [2.5, 10.042, 7.403]]}}, "notes_on_the_results": {"why_null": "Values of youngs_modulus_gpa, bulk_modulus_gpa and shear_modulus_gpa that aren't known to be sound are left out."}, "run_times": ["melt and quench on a learned NEP in LAMMPS, and an anneal on PET-MAD-S 1.6, 6 runs (100 atoms): 1,184 to 1,480 s each on 4 vCPUs (AMD EPYC).", "r²SCAN+rVV10 relaxation in our DFT code, 6 runs (100 atoms): 72 to 147 s each on 8 vCPUs (AMD EPYC, Intel Xeon).", "r²SCAN optical spectrum and HSE06 levels in our DFT code, 6 runs (100 atoms): 101 to 328 s each on 16 vCPUs (AMD EPYC, Intel Xeon)."]}